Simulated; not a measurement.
{"formula": "PtAuGa2", "space_group": "C2/m", "property": "optical response and colour of a metal", "method": {"name": "r²SCAN", "program": "dft", "known_error": "In our tests on 21 metals, its reflectance near 633 nm missed the measured one by 4 percentage points in the median, but by 19 to 28 in copper, TiN and AuAl₂, and in an earlier test by 38 in VN."}, "notes": ["The spectrum is that of independent particles, without local fields or spin–orbit coupling. The free electrons' damping isn't calculated, but taken as 0.1 eV. The transitions between bands are smeared by 0.1 eV, and their lifetimes, which would smooth peaks and dips, are left out.", "A reflectance is a flat surface's at normal incidence, and the colour is that of its mirror reflection in daylight. They and ε are means over polarisations. The film is free-standing and has that mean ε, and the sunlight is AM1.5G. The sphere is far smaller than the wavelength, and a value for a range is a mean over photon energy. The dip is the lowest clear local minimum from 390 to 750 nm, and its place is only rough.", "r²SCAN puts the filled d bands of Au too high, so any transitions from them begin too low, in a true metal by some tenths of an eV.", "The lowest plasmon is taken as the first energy at which ε₁ rises through zero with an ε₂ under 2, or under 5 if that zero is sharp. The strongest peak of energy loss can lie far higher. Over 8 eV ε₁ often grazes zero, so the plasmon can be many eV wide, and another zero could have counted. Its energy hasn't been tested against measurement."], "caution": "The crystal's structure or ground state is in some doubt; see the notes after the results.", "structure": {"cell": {"a": 6.816, "b": 3.896, "c": 5.394, "beta": 89.97}, "sites": [["Pt", "2a", 0, 0, 0], ["Au", "2c", 0, 0, 0.5], ["Ga", "4i", 0.3315, 0, 0.2257]], "relaxed_in": "r²SCAN", "starting_structure": "a calculated one from the Alexandria database"}, "values": {"unscreened_plasma_energy_of_free_electrons_eV": 7.66, "least_unscreened_plasma_energy_over_polarisations_eV": 5.26, "polarisation_of_plasmon_and_onset": "in the direction in which the crystal conducts best", "lowest_plasmon_eV": 12.76, "interband_onset_eV": null, "reflectance_percent": {"450 nm": 56, "550 nm": 58, "633 nm": 59, "650 nm": 58}, "permittivity_at_633_nm": {"ε1": -9.0, "ε2": 14}, "dip_in_reflectance": {"wavelength_nm": 690, "reflectance_percent": 56}, "interband_ε2": {"0.5 eV": 31, "0.75 eV": 19, "1 eV": 13, "1.25 eV": 14, "1.5 eV": 14, "2 eV": 13, "3 eV": 10, "5 eV": 7.4}, "plasmonic_quality_−ε1/ε2_at_633_nm": 0.62, "colour_CIELAB": {"L*": 81, "a*": 0, "b*": 3, "C*": 3}, "sunlight_absorbed_by_an_opaque_piece_percent": 31, "daylight_through_a_10_nm_film_percent": 33, "width_of_hyperbolic_range_eV": 0.1, "absorption_of_a_small_sphere_in_water_um2_per_um3": {"400 to 700 nm": 17, "700 to 1350 nm": 6.7}, "mean_interband_ε2_from_800_to_2500_nm": 17}, "ground_state": {"method": "r²SCAN", "program": "dft", "energy_above_hull_meV_per_atom": 27, "magnetic_order": "none"}, "notes_on_the_results": {"notes": ["The free electrons' plasma energy is 7.66 eV (8.7 along a, 8.6 along b and 5.3 along c). The plasmon is given for light polarised in the direction in which the crystal conducts best. That polarisation's ε₁ first rises through zero at 9.98 eV, but with an ε₂ of 2.4 that is too damped to count as a plasmon. With such a loss a zero counts only if its width is under a fifth of its energy, and this one's width is 7.17 eV. The lowest zero that is sharp, or has little loss, is the plasmon at 12.76 eV.", "For light polarised in the direction in which the crystal conducts best, the ε₂ of the transitions between bands is already over 1 at 0.3 eV, the lowest energy that is looked at, so no onset is given. A clear window, in which it stays under 1 just above the plasmon, is looked for only where the plasmon lies under 5 eV.", "At 633 nm, by axis, ε is −17 + 17i along a, −15 + 19i along b and 5.6 + 7.8i along c. Depending on the polarisation, the reflectance runs from 32 to 74%, a contrast of 43 points by the unrounded values.", "Between 0.5 and 5 eV, a small sphere of it in water absorbs with its most prominent peak at 1.60 eV, where its cross-section for each volume is 18 μm² per μm³ and ε is −3.0 + 4.0i for the polarisation that absorbs most. By 5 eV that cross-section has risen further, to 82. The sphere's plasmon needs ε₁ near −3.5 and a small ε₂.", "From 2.57 eV to 2.67 eV the crystal is hyperbolic: ε₁ is negative for one polarisation and positive for another, and in both larger in size than ε₂. The loss matters least at 2.64 eV, where ε is −9.4 + 8.4i along a and 9.2 + 9.1i along c. Its lower end is set by the positive ε₁, and just beyond it ε is 8.3 + 8.3i along c. Its upper end is set by the positive ε₁, and just beyond it ε is 9.7 + 9.7i along c.", "The remaining notes are on the crystal's structure and ground state.", "The crystal's structure is within 0.1 Å of space group P-3m1.", "The crystal lies 27 meV per atom above another structure of this formula, one built by analogy with a form of Er₂PtAu, in space group Pmc2_1."]}, "run_times": {"this_property": ["r²SCAN single point with independent-particle optics (4 atoms, 847 k-points, 61 bands, k·p interpolation between the k-points): 68 s on 4 vCPUs (Intel Xeon)."]}}